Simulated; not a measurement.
{"formula": "K2LiMnBr5", "space_group": "Cmc2_1", "property": "effective masses", "method": {"name": "r²SCAN+U+rVV10 without spin–orbit coupling or phonons, as the bare bands' conductivity masses, averaged over each edge's carriers at 300 K", "program": "The DFT code and BoltzTraP2 26.3.1"}, "notes": ["A carrier's mass is the harmonic mean over directions.", "The distance to the next band is the least at one k-point, among the states within 0.1 eV of the edge.", "The moments are held in their order, which a real crystal may have lost at 300 K. Another order, even of nearly the same energy, can halve or double a heavy mass.", "These masses can depend strongly on the U, and with the same U two codes differed by a quarter in one of our tests. Real carriers in such a crystal may hop as small polarons, which are left out.", "The remaining notes are on the crystal's structure and ground state.", "In our tests on five chlorides and bromides, the gap in r²SCAN with a U was up to 1.5 eV too narrow.", "r²SCAN+U+rVV10 can choose the wrong magnetic order, or give one to a crystal that really has none."], "caution": "Some of these results are doubtful; see the notes after them.", "values": {"electron_mass_mₑ": 5.7, "electron_masses_by_direction_mₑ": {"along a": 2.3, "along b": 18, "along c": 35}, "electron_density_of_states_mass_mₑ": 4.5, "effective_density_of_conduction_states_at_300_K_per_cm3": 2.4e+20, "distance_to_the_next_conduction_band_of_its_spin_eV": 0.0, "hole_mass_mₑ": 4.2, "hole_masses_by_direction_mₑ": {"along a": 1.6, "along c": 24, "along b": 33}, "hole_density_of_states_mass_mₑ": 5.7, "effective_density_of_valence_states_at_300_K_per_cm3": 3.4e+20, "distance_to_the_next_valence_band_of_its_spin_eV": 0.0}, "structure": {"cell": {"a": 4.201, "b": 18.887, "c": 13.205}, "sites": [["K", "4a", 0, 0.124, 0], ["K", "4a", 0, 0.1347, 0.3696], ["Li", "4a", 0, 0.2269, 0.6471], ["Mn", "4a", 0, 0.4347, 0.2423], ["Br", "4a", 0, 0.0408, 0.6395], ["Br", "4a", 0, 0.297, 0.0337], ["Br", "4a", 0, 0.3111, 0.3131], ["Br", "4a", 0, 0.3564, 0.6821], ["Br", "4a", 0, 0.4998, 0.9067]], "relaxed_in": "r²SCAN+U+rVV10 (U = 1.7 eV on Mn)", "starting_structure": "a calculated one from the Alexandria database"}, "ground_state": {"method": "r²SCAN+U+rVV10", "program": "dft", "energy_above_hull_meV_per_atom": 36, "magnetic_order": "antiferromagnetic"}, "notes_on_the_results": {"notes": ["The magnetic cell is twice as large as the crystal's primitive cell. That folds the bands, so the next band can be the same one, brought from another wavevector."], "on_the_method": {"known_error": "We have no test on magnets or on bands as narrow as its electrons' and holes', whose masses depend strongly on the functional and the U, and whose real carriers often hop as small polarons."}}, "run_times": {"this_property": ["r²SCAN+U+rVV10 single point with band energies, 7 runs (36 atoms, 40 k-points, spin-polarised): from 1.7 min (bands at 22 k-points) to 9.9 min (bands at 160 k-points) on 16 vCPUs, summing to 41 min.", "BoltzTraP2, band interpolation and Boltzmann transport (36 atoms, 50 bands, 189 irreducible k-points): 8 s on 4 vCPUs (Intel Xeon).", "Together these used 11 vCPU-hours."]}}